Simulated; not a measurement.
{"formula": "Hf2NiN", "space_group": "Cmcm", "property": "electric field gradients and quadrupole couplings", "method": {"name": "r²SCAN", "program": "our DFT code", "known_error": "In our tests on 74 crystals, 83 quadrupole couplings of various elements lay typically 10% from the measured ones, and within 25% four times in five, though small ones can be far off."}, "notes": ["The gradients are for atoms at rest. Vzz is the tensor's principal value of largest size. A coupling is the size of eQVzz/h, for the isotope's tabulated quadrupole moment Q (Stone, IAEA, INDC(NDS)-0833, 2021). A site's number counts its element's sites in the structure's order.", "Spin–orbit coupling is left out, which can move the gradients at and beside Hf. In our tests it moved some heavy elements' by next to nothing, and Bi's in Bi₂Se₃ by over half.", "The gradient at Ni is less sure than the known error says. In our repeats of gradients over 0.3 × 10²¹ V/m² that passed our other checks, our DFT code's and VASP's sizes differed by over a quarter at 17 of 48 sites of Ni and 12 of 44 of Ir, against 4% of all others."], "caution": "Some of these results are doubtful; see the notes after them.", "values": {"sites": {"Hf1": {"Vzz_1e21_V_per_m2": 3.33, "asymmetry": 0.37, "isotope": "177Hf", "quadrupole_coupling_size_MHz": 271, "highest_NQR_line_MHz": 57.3}, "Hf2": {"Vzz_1e21_V_per_m2": -13.1, "asymmetry": 0.75, "isotope": "177Hf", "quadrupole_coupling_size_MHz": 1068, "highest_NQR_line_MHz": 215}, "Ni": {"Vzz_1e21_V_per_m2": -4.69, "asymmetry": 0.32, "isotope": "61Ni", "quadrupole_coupling_size_MHz": 18.4, "highest_NQR_line_MHz": 9.35}, "N": {"Vzz_1e21_V_per_m2": -1.32, "asymmetry": 0.67, "Vzz_axis": "along c (towards a neighbouring Hf)", "isotope": "14N", "quadrupole_coupling_size_MHz": 0.651, "highest_NQR_line_MHz": 0.597}}}, "structure": {"cell": {"a": 3.186, "b": 15.847, "c": 4.419}, "sites": [["Hf", "4c", 0, 0.0895, 0.25], ["Hf", "4c", 0, 0.2959, 0.25], ["Ni", "4c", 0, 0.4601, 0.25], ["N", "4c", 0, 0.6976, 0.25]], "relaxed_in": "r²SCAN", "starting_structure": "a calculated one, made by putting other elements into a structure from the Materials Project or the Crystallography Open Database and relaxing it with the learned potential PET-OMat"}, "ground_state": {"method": "r²SCAN", "program": "our DFT code", "energy_above_hull_meV_per_atom": 91, "magnetic_order": "none"}, "notes_on_the_results": {"notes": ["By Löwdin's projections, N's p orbital along the axis of Vzz holds 1.43 electrons, and the two across it 1.39 each on average. These counts move charge from anions to cations, so they compare only between sites with like neighbours, and to about 0.03 electron. In our tests an imbalance of under 0.2 electron followed the gradient poorly.", "At Hf1, Hf2 and Ni, a coarser mesh of k-points may change the gradient by up to a quarter, or by 0.04 × 10²¹ V/m² where it is small."]}, "run_times": {"this_property": ["Our DFT code, r²SCAN single point with electric field gradients, 2 runs (8 atoms): 28 s (1,600 k-points) and 33 s (3,600 k-points) on 16 vCPUs.", "Our DFT code, r²SCAN single point (8 atoms, 972 k-points): 1.7 min on 4 vCPUs (Intel Xeon).", "Together these used 23 vCPU-minutes."]}}